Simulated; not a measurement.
{"material": "amorphous SiO₂", "defect": "Y in place of Si", "method": "These results are calculated by density functional theory, in the hybrid HSE06 unless a key names another functional. The film is modelled by 6 periodic cells, with no surface, which were chosen from 12 for a low energy, a wide gap and few dangling bonds. First the learned potential PET-MAD-S 1.6 quenched them from the melt at about 80 K/ps, with springs to keep hot anions from pairing. r²SCAN then aged each by keeping whichever of over 100 local disturbances lowered it, and r²SCAN+rVV10 relaxed it to zero stress. Plain r²SCAN then relaxed its atoms once more. Each site is a random Si atom of a cell. The film only relaxes about the defect, and isn't melted or annealed with it, so an impurity that was there during growth may be bonded otherwise. Our plane-wave PAW DFT code relaxed each charge at fixed volume and spin, first in r²SCAN (500 eV) from distorted starts and from the neighbouring charges' structures, and then in HSE06 (450 eV) from the best of those, at the k-point (¼, ¼, ¼), with Γ too for the band edges. Spin–orbit coupling and zero-point motion are left out. Charged cells have Kumagai and Oba's correction, and vertical levels that of Gake et al., both in our own code, with the film's dielectric constants from perturbation theory in r²SCAN, at Γ in one to three of its cells.", "known_error": "In our tests, mostly on vacancies, H and main-group guests in oxides and nitrides, a site's thermodynamic level in HSE06 moved by 0.05 eV in VASP at the same structures (root mean square), by 0.2 in a cell four times as large, and by 0.2 with 60% more starts, which moved a mean of six sites by 0.1. Most hardly moved, and a few by 1 eV or more. Those starts moved HSE06's vertical levels by 0.4 eV, and formation energies in both HSE06 and r²SCAN by 0.2, apart from two sites in Si₃N₄. Where we compared them, HSE06's gaps of such cells lay from about 1.5 eV under measured ones (SiO₂ and AlN) to about 1 over (Nb₂O₅), so whether a level near an edge is in a real film's gap isn't settled.", "check_against_measurements": "In HSE06, eleven vertical levels in amorphous oxides were 0.9 eV from measured absorption, photoemission and detrapping energies (root mean square), which misses our bar of 0.6, though an absorption also has the attraction that these leave out. The error in a change was 1.2 eV, against 2.1 for predicting none. HSE06's thermodynamic levels in two silicate glasses failed against redox potentials in melts: under 80% of pairs were in order, and changes were worse than predicting none. A melt compensates each charge and these cells don't, and the errors follow the defect's charge, by about 1 eV for each unit.", "warnings": ["Some of these results are doubtful; see the notes after them."], "definitions": "A level is the Fermi level at which two relaxed charges are equal in energy, whatever barrier lies between them. A vertical level keeps the atoms of its first charge, and has no attraction between electron and hole. Each method's edges are its own highest filled and lowest empty levels of the same cell with nothing added. They can be tail states, and they and the film's own traps can lie on the miscoordinated atoms that a fast quench leaves. U is the level at which a charge gains an electron less that at which it loses one. It is given only at sites where every carrier is on or beside the defect, and the spin on the Y changes in both steps with no bond between anions made or broken, so its mean needn't be the difference of the mean levels. A carrier counts as spread if under about half of it lies in a sphere of 15 atoms' volume. So small a cell can't hold a shallow, hydrogen-like state. A state with no unpaired electron is spin-restricted. Each method has its own state of each charge, which is the lowest that it found, except that one with a spread carrier has to be 0.7 eV lower to count, and one with a carrier trapped elsewhere 0.5 eV. Charges that weren't tried can be lower, as the film itself can trap further carriers. A bond is any contact within 0.45 Å of the covalent radii's sum that no third atom bridges at over 80°. Formation energies have the Fermi level at the method's own valence edge, and exchange atoms with hcp Y and Si. They leave out what the glass itself gained, where undoing the defect shows a gain. If the Y held all the change, its formal valence would be the charge plus 4. An atom's spin or share is that in its Voronoi cell.", "charges_tried": ["0", "−1"], "site": "5 of 6", "place_angstrom": [3.27, 9.99, 8.44], "bonds_of_the_Si_that_was_there_in_r2scan": "O at 1.60, O at 1.61, O at 1.61, O at 1.62 Å", "the_host_cells_atoms_by_number_of_bonds_in_r2scan": {"O": {"2": 72}, "Si": {"4": 36}}, "structure_before_relaxing_made_from_the_r2scan_host": {"lattice_angstrom": [[11.877, -0.06, -0.297], [-0.068, 11.385, -0.465], [-0.317, -0.476, 11.243]], "positions_angstrom": {"O1": [5.76, 6.25, 10.24], "O2": [6.48, -0.36, 7.38], "O3": [9.84, 4.15, 0.96], "O4": [4.8, 6.81, 7.69], "O5": [5.25, 3.54, -0.12], "O6": [11.4, 9.49, 7.95], "O7": [1.22, 1.02, 10.57], "O8": [0.94, 4.47, 8.99], "O9": [3.06, 2.71, 9.34], "O10": [4.76, 6.53, 3.7], "O11": [6.75, 5.13, 1.15], "O12": [8.39, 1.08, 6.36], "O13": [3.46, 5.29, 9.33], "O14": [11.2, 0.19, 5.59], "O15": [4.84, 10.05, 8.8], "O16": [8.43, 9.53, -0.23], "O17": [0.31, 7.93, 6.27], "O18": [10.52, 5.15, 7.31], "O19": [1.69, 4.62, 3.09], "O20": [1.73, 10.85, 5.32], "O21": [11.64, 9.66, 3.37], "O22": [7.74, 4.56, 10.16], "O23": [7.79, 10.16, 4.8], "O24": [3.38, 1.71, 6.04], "O25": [1.14, 8.69, 1.66], "O26": [3.09, -0.08, 7.99], "O27": [7.16, 10.96, 9.42], "O28": [11.54, 10.78, 1.01], "O29": [11.13, 3.67, 3.34], "O30": [5.88, 9.14, 3.41], "O31": [1.48, 3.14, 5.09], "O32": [8.21, 7.13, 0.59], "O33": [2.55, 6.49, 1.58], "O34": [5.38, 1.32, 9.15], "O35": [4.0, 4.14, 4.92], "O36": [0.9, 0.68, 3.74], "O37": [10.39, 8.42, 1.27], "O38": [9.08, 2.22, 2.79], "O39": [0.43, 2.06, 1.6], "O40": [10.5, 5.2, 9.89], "O41": [5.85, 4.47, 8.34], "O42": [8.43, 3.48, 5.41], "O43": [0.14, 6.98, 8.76], "O44": [8.76, 6.06, 5.4], "O45": [2.18, 11.55, 1.0], "O46": [9.72, 10.61, 9.69], "O47": [0.37, 5.49, 5.24], "O48": [2.37, 10.06, 9.78], "O49": [11.27, 2.87, 10.47], "O50": [2.61, 6.65, 6.09], "O51": [4.87, 4.12, 2.52], "O52": [2.78, 4.05, 7.15], "O53": [8.74, 4.79, 3.16], "O54": [9.83, 7.63, 7.18], "O55": [2.08, 3.88, 0.6], "O56": [8.58, 0.67, 0.89], "O57": [3.46, 8.61, 2.96], "O58": [8.94, 10.24, 7.17], "O59": [8.21, 9.15, 2.38], "O60": [2.93, 8.65, 7.65], "O61": [7.23, 0.16, 3.11], "O62": [4.5, 8.36, 5.51], "O63": [6.49, 4.88, 4.53], "O64": [12.04, 5.45, 0.88], "O65": [10.86, 0.6, 8.24], "O66": [10.53, 2.55, 6.63], "O67": [8.22, 3.13, 7.99], "O68": [8.02, 5.79, 7.86], "O69": [1.38, 7.4, 3.87], "O70": [1.12, 1.52, 7.31], "O71": [4.06, 1.26, -0.15], "O72": [6.72, 2.42, 1.75], "Si73": [2.38, 0.64, 6.76], "Si74": [1.17, 6.89, 5.38], "Si75": [8.08, 4.83, 4.62], "Si76": [5.0, 4.93, 3.92], "Si77": [8.91, 2.57, 6.63], "Si78": [0.38, 11.02, 4.43], "Si79": [1.68, 5.13, 1.58], "Si80": [2.34, -0.01, 11.17], "Si81": [4.96, 5.73, 8.9], "Si82": [11.41, 1.22, 6.86], "Si83": [0.97, 2.71, 0.21], "Si84": [2.16, 7.78, 2.51], "Si85": [0.64, 4.23, 4.26], "Si86": [2.52, 4.12, 8.73], "Si87": [7.87, 1.35, 2.16], "Si88": [11.62, 9.34, 1.76], "Si89": [11.41, 7.98, 7.39], "Si90": [5.91, 3.77, 1.33], "Si91": [10.19, 10.55, 8.15], "Si92": [8.62, 11.03, -0.79], "Si93": [7.47, 4.44, 8.57], "Si94": [5.99, -0.18, 8.91], "Si95": [4.7, 8.15, 3.91], "Si96": [9.28, 6.15, 6.92], "Si97": [3.75, 7.59, 6.74], "Si98": [-0.37, 5.43, 8.9], "Si99": [9.73, 3.69, 2.53], "Si100": [0.83, 0.6, 2.14], "Si101": [4.27, 1.99, 10.14], "Si102": [7.25, 6.03, -0.09], "Si103": [7.87, 10.96, 6.2], "Si104": [8.8, 8.56, 1.0], "Si105": [10.65, 4.21, 11.17], "Si106": [7.23, 10.04, 3.3], "Si107": [2.95, 3.27, 5.77], "Y108": [3.27, 9.99, 8.44]}}, "gap_in_hse06_ev": 7.45, "gap_in_r2scan_ev": 6.3, "levels": [{"charges": "0/−1", "above_valence_edge_in_hse06_ev": 2.09, "below_conduction_edge_in_hse06_ev": 5.36, "above_valence_edge_in_r2scan_ev": 1.35, "notes_on_hse06": ["Here the spin changes on the atoms beside the Y, and hardly on the Y itself."]}], "vertical_levels": [{"from_charge": "0", "to_charge": "−1", "above_valence_edge_in_hse06_ev": 4.76, "below_conduction_edge_in_hse06_ev": 2.69}, {"from_charge": "−1", "to_charge": "0", "above_valence_edge_in_hse06_ev": 0.69, "below_conduction_edge_in_hse06_ev": 6.76}], "states_in_hse06": [{"charge": "0", "unpaired_electrons": 1, "carriers": "on or beside the defect", "lowest_of_the_charges_tried_at_fermi_levels": "below 2.09 eV", "formation_energy_in_r2scan_ev": 2.69, "bonds_of_the_added_Y": "O at 2.01, O at 2.09, O at 2.13, O at 2.39, O at 2.68, O at 2.99 Å", "atoms_with_most_spin": [{"atom": "O15", "spin": 0.79, "from_the_added_atom_angstrom": 2.4, "bonds": "Si at 1.65, Y at 2.39 Å"}, {"atom": "O26", "spin": 0.17, "from_the_added_atom_angstrom": 2.1, "bonds": "Si at 1.59, Y at 2.13 Å"}], "other_minima": [{"uncorrected_energy_over_this_in_hse06_ev": 0.59, "unpaired_electrons": 1}], "unpaired_electrons_tried_in_either_method": [1], "starts": {"HSE06": 3, "r²SCAN": 9}, "largest_force_ev_per_angstrom": 0.027, "relaxed_positions_of_atoms_that_moved_over_0.15_angstrom": {"O3": [9.94, 4.03, 0.91], "O7": [1.42, 0.85, 10.91], "O9": [3.02, 2.68, 9.49], "O14": [11.15, 0.04, 5.82], "O15": [4.51, 10.14, 8.53], "O16": [8.26, 9.57, -0.12], "O27": [6.87, 10.65, 9.34], "O28": [11.78, 10.91, 1.04], "O31": [1.48, 3.28, 5.18], "O36": [0.56, 0.9, 3.97], "O37": [10.38, 8.66, 1.23], "O38": [9.12, 2.11, 2.68], "O39": [0.41, 2.19, 1.71], "O40": [10.51, 5.03, 9.82], "O45": [2.38, 12.01, 1.63], "O46": [9.51, 10.53, 9.66], "O47": [0.22, 5.55, 5.19], "O48": [2.54, 9.92, 10.79], "O49": [11.45, 2.78, 10.44], "O50": [2.57, 6.52, 5.94], "O52": [2.95, 3.97, 7.23], "O56": [8.3, 0.78, 0.68], "O59": [8.13, 9.03, 2.45], "O60": [2.68, 8.24, 7.78], "O62": [4.37, 8.37, 5.6], "O65": [10.99, 0.51, 8.4], "O66": [10.52, 2.46, 6.77], "O71": [4.22, 1.33, 0.12], "O72": [6.7, 2.51, 1.87], "Si80": [2.59, 0.01, 11.78], "Si83": [1.1, 2.66, 0.32], "Si92": [8.38, 10.98, -0.85], "Si94": [5.81, -0.18, 8.81], "Si97": [3.63, 7.48, 6.77], "Si100": [0.85, 0.81, 2.4], "Si105": [10.74, 4.09, 11.12], "Y108": [2.14, 9.91, 8.74]}}, {"charge": "−1", "unpaired_electrons": 0, "lowest_of_the_charges_tried_at_fermi_levels": "above 2.09 eV", "formation_energy_in_r2scan_ev": 4.04, "correction_included_in_hse06_ev": 0.27, "bonds_of_the_added_Y": "O at 2.04, O at 2.08, O at 2.10, O at 2.13, O at 2.79 Å", "unpaired_electrons_tried_in_either_method": [0], "starts": {"HSE06": 2, "r²SCAN": 8}, "largest_force_ev_per_angstrom": 0.015, "relaxed_positions_of_atoms_that_moved_over_0.15_angstrom": {"O1": [5.82, 6.24, 10.1], "O4": [4.87, 6.52, 7.46], "O5": [5.11, 3.39, -0.02], "O7": [1.13, 1.02, 10.85], "O11": [6.73, 5.09, 0.99], "O14": [11.14, -0.01, 5.81], "O15": [5.25, 9.94, 9.06], "O16": [8.27, 9.58, -0.3], "O20": [1.71, 10.89, 5.16], "O24": [3.32, 1.73, 5.85], "O26": [3.17, -0.08, 7.84], "O27": [7.41, 11.33, 9.39], "O28": [11.63, 10.96, 1.02], "O29": [11.03, 3.8, 3.39], "O31": [1.42, 3.3, 5.12], "O36": [0.45, 0.93, 3.95], "O37": [10.35, 8.64, 1.13], "O39": [0.22, 2.29, 1.74], "O41": [5.95, 4.34, 8.35], "O45": [2.18, 12.08, 1.49], "O46": [9.79, 10.47, 9.74], "O47": [0.24, 5.62, 5.21], "O48": [2.01, 9.91, 10.64], "O50": [2.63, 6.51, 5.82], "O51": [5.03, 4.09, 2.58], "O53": [8.59, 4.76, 3.14], "O56": [8.7, 0.59, 0.99], "O60": [2.88, 8.15, 7.73], "O63": [6.48, 4.92, 4.69], "O69": [1.29, 7.5, 3.81], "O71": [3.94, 1.08, -0.19], "Si80": [2.2, 0.0, 11.6], "Si81": [5.02, 5.62, 8.8], "Si83": [0.88, 2.79, 0.33], "Si88": [11.61, 9.49, 1.69], "Si97": [3.74, 7.39, 6.66], "Si100": [0.68, 0.88, 2.37], "Si101": [4.19, 1.85, 10.18], "Y108": [3.18, 9.83, 8.86]}}], "notes_on_the_results": {"warnings": ["HSE06 often shares a hole between two O in silica, as at five of our six sites of Al there, where spin resonance finds it on one."]}}